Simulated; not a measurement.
{"formula": "Cu11Zn", "space_group": "P2/m", "property": "optical response and colour of a metal", "method": {"name": "r²SCAN", "program": "dft", "known_error": "In our tests on 21 metals, its reflectance near 633 nm missed the measured one by 4 percentage points in the median, but by 19 to 28 in copper, TiN and AuAl₂, and in an earlier test by 38 in VN."}, "notes": ["The spectrum is that of independent particles, without local fields or spin–orbit coupling. The free electrons' damping isn't calculated, but taken as 0.1 eV. The transitions between bands are smeared by 0.1 eV, and their lifetimes, which would smooth peaks and dips, are left out.", "A reflectance is a flat surface's at normal incidence, and the colour is that of its mirror reflection in daylight. They and ε are means over polarisations. The film is free-standing and has that mean ε, and the sunlight is AM1.5G. The sphere is far smaller than the wavelength, and a value for a range is a mean over photon energy.", "r²SCAN puts the filled d bands of Cu too high, so any transitions from them begin too low, in a true metal by some tenths of an eV.", "The lowest plasmon is taken as the first energy at which ε₁ rises through zero with an ε₂ under 2, or under 5 if that zero is sharp. The strongest peak of energy loss can lie far higher. Over 8 eV ε₁ often grazes zero, so the plasmon can be many eV wide, and another zero could have counted. Its energy hasn't been tested against measurement."], "values": {"unscreened_plasma_energy_of_free_electrons_eV": 8.79, "least_unscreened_plasma_energy_over_polarisations_eV": 8.64, "polarisation_of_plasmon_and_onset": "none, as they are those of the mean ε", "lowest_plasmon_eV": 10.41, "interband_onset_eV": null, "reflectance_percent": {"450 nm": 57, "550 nm": 68, "633 nm": 76, "650 nm": 79}, "permittivity_at_633_nm": {"ε1": -11, "ε2": 6.7}, "interband_ε2": {"0.5 eV": 14, "0.75 eV": 4.7, "1 eV": 2.3, "1.25 eV": 1.4, "1.5 eV": 1.0, "2 eV": 6.1, "3 eV": 6.5, "5 eV": 7.2}, "plasmonic_quality_−ε1/ε2_at_633_nm": 1.7, "colour_CIELAB": {"L*": 86, "a*": 2, "b*": 9, "C*": 9}, "sunlight_absorbed_by_an_opaque_piece_percent": 18, "daylight_through_a_10_nm_film_percent": 42, "width_of_hyperbolic_range_eV": 0.0, "absorption_of_a_small_sphere_in_water_um2_per_um3": {"400 to 700 nm": 28, "700 to 1350 nm": 0.82}, "mean_interband_ε2_from_800_to_2500_nm": 3.5}, "structure": {"cell": {"a": 4.409, "b": 5.066, "c": 6.229, "beta": 89.56}, "sites": [["Cu", "1a", 0, 0, 0], ["Cu", "2j", 0.5, 0.2483, 0], ["Cu", "2m", 0.3337, 0, 0.6671], ["Cu", "2n", 0.3343, 0.5, 0.6651], ["Cu", "4o", 0.1674, 0.2489, 0.335], ["Zn", "1b", 0, 0.5, 0]], "relaxed_in": "r²SCAN", "starting_structure": "a guess, made by putting other elements into another crystal's structure, and relaxing or resizing it with learned potentials"}, "ground_state": {"method": "r²SCAN", "program": "dft", "energy_above_hull_meV_per_atom": 2, "magnetic_order": "none"}, "notes_on_the_results": {"notes": ["The free electrons' plasma energy is 8.79 eV (9.0 at 30° from a, 8.7 along b and 8.6 at 30° from c). With the transitions between bands, the lowest plasmon lies at 10.41 eV, where the mean ε₁ rises through zero and ε₂, with the free electrons' part, is 1.7.", "Up to 8 eV, the mean ε₂ of the transitions between bands has local peaks of 7.1 at 2.3 eV and 7.2 at 5.0 eV. It is already over 1 at 0.3 eV, the lowest energy that is looked at, so no onset is given. A clear window, in which it stays under 1 just above the plasmon, is looked for only where the plasmon lies under 5 eV.", "The absorption of a small sphere of it in water has no strong, clear peak between 0.5 and 5 eV, but rises to 68 μm² per μm³ by 5 eV. The sphere's plasmon needs ε₁ near −3.5 and a small ε₂."]}, "run_times": {"this_property": ["r²SCAN single point with independent-particle optics (12 atoms, 420 k-points, 210-point k-mesh for the optics, 158 bands, k·p interpolation between the k-points): 60 s on 16 vCPUs (AMD EPYC)."]}}